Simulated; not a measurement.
{"formula": "C16H9ClF3N3O2", "space_group": "Pc", "property": "orbital make-up of the electronic states", "method": {"name": "r²SCAN+rVV10, with Löwdin's projections of the states", "program": "our DFT code", "known_error": "In our tests on 61 crystals, our DFT code and VASP agreed within 0.05 eV on a centre and 1 point on a share nine times in ten, but another choice of orbitals often changes a share by 10 to 60% of itself, and typically moves a centre by 0.1 eV, or by 0.3 for an early metal's d and 0.7 for a metal's p."}, "notes": ["Our DFT code projects the states on free atoms' orbitals, made orthogonal by Löwdin's method, and our own script averages over energy, so counts and shares are approximate.", "A shell's centre is the mean energy of the middle 80% of its filled states, over all its element's atoms, and its marks are the means around their 10% and 90% points. Its count includes its share of the bonds, so a formally empty shell has one too.", "Energies are from the valence-band top, and states are counted down to −12 eV. A shell may have gaps between its marks, so its centre is a mean and needn't be a level. Weight in a distant band can pull a mark far out, and the centre too.", "The shares of the highest filled and the lowest empty state are means over any states that are degenerate with them. Those within 0.3 eV can differ, since a flatter band nearby can outweigh that state.", "The rest of the states lies in shells that aren't named, such as most elements' outer s, or in no orbital, as between the atoms.", "The remaining notes are on the crystal's structure and ground state.", "In a crystal of molecules, the gap in r²SCAN+rVV10 was typically 35 to 45% narrower than by G₀W₀ in our tests."], "caution": "Some of these results are doubtful; see the notes after them.", "structure": {"cell": {"a": 10.622, "b": 5.037, "c": 13.647, "beta": 92.39}, "sites": [["C", "2a", 0, 0.0077, 0], ["C", "2a", 0.0162, 0.0643, 0.0994], ["C", "2a", 0.0653, 0.197, 0.4568], ["C", "2a", 0.0976, 0.0912, 0.6567], ["C", "2a", 0.1476, 0.3496, 0.5146], ["C", "2a", 0.1636, 0.2996, 0.6151], ["C", "2a", 0.2401, 0.4763, 0.6777], ["C", "2a", 0.3451, 0.3586, 0.1559], ["C", "2a", 0.4586, 0.4443, 0.5262], ["C", "2a", 0.5028, 0.2948, 0.8737], ["C", "2a", 0.5298, 0.4933, 0.4368], ["C", "2a", 0.5718, 0.2611, 0.7904], ["C", "2a", 0.6256, 0.3143, 0.4163], ["C", "2a", 0.6689, 0.4362, 0.7721], ["C", "2a", 0.696, 0.3505, 0.3344], ["C", "2a", 0.7464, 0.4011, 0.6841], ["H", "2a", 0.0509, 0.2412, 0.3795], ["H", "2a", 0.1094, 0.0536, 0.7348], ["H", "2a", 0.1961, 0.5132, 0.4811], ["H", "2a", 0.4392, 0.1493, 0.0527], ["H", "2a", 0.4269, 0.1574, 0.8875], ["H", "2a", 0.5491, 0.0992, 0.7409], ["H", "2a", 0.6459, 0.1508, 0.4659], ["H", "2a", 0.7721, 0.215, 0.3196], ["H", "2a", 0.9647, 0.2258, 0.1311], ["O", "2a", 0.2942, 0.2831, 0.3023], ["O", "2a", 0.4444, 0.2209, 0.5601], ["N", "2a", 0.2114, 0.4748, 0.2684], ["N", "2a", 0.3765, 0.2145, 0.2325], ["N", "2a", 0.4096, 0.3361, 0.0699], ["Cl", "2a", 0.8951, 0.1969, 0.9286], ["F", "2a", 0.7156, 0.4196, 0.1132], ["F", "2a", 0.7337, 0.1591, 0.6436], ["F", "2a", 0.8703, 0.4367, 0.7064]], "relaxed_in": "r²SCAN+rVV10", "starting_structure": "a measured one from the Crystallography Open Database"}, "values": {"filled_shells": {"C 2p": {"electrons_per_atom": 2.6, "centre_eV": -4.92, "lower_mark_eV": -9.8, "upper_mark_eV": -0.9}, "H 1s": {"electrons_per_atom": 0.7, "centre_eV": -5.81, "lower_mark_eV": -9.9, "upper_mark_eV": -3.0}, "O 2p": {"electrons_per_atom": 4.2, "centre_eV": -4.24, "lower_mark_eV": -8.4, "upper_mark_eV": -1.0}, "N 2p": {"electrons_per_atom": 3.4, "centre_eV": -4.63, "lower_mark_eV": -10.3, "upper_mark_eV": -1.2}, "Cl 3p": {"electrons_per_atom": 5.1, "centre_eV": -2.82, "lower_mark_eV": -6.2, "upper_mark_eV": -1.1}, "F 2p": {"electrons_per_atom": 5.2, "centre_eV": -5.88, "lower_mark_eV": -9.4, "upper_mark_eV": -4.0}}, "shares_within_0.3_eV_of_the_valence_band_top_percent": {"C 2p": 66, "Cl 3p": 20, "N 2p": 7, "O 2p": 6, "the rest": 1}, "shares_within_0.3_eV_of_the_conduction_band_bottom_percent": {"C 2p": 56, "N 2p": 25, "O 2p": 14, "F 2p": 1, "the rest": 3}, "shares_of_the_highest_filled_state_percent": {"C 2p": 68, "Cl 3p": 20, "N 2p": 6, "O 2p": 5, "the rest": 1}, "shares_of_the_lowest_empty_state_percent": {"C 2p": 63, "N 2p": 18, "O 2p": 14, "F 2p": 1, "the rest": 3}}, "ground_state": {"method": "r²SCAN+rVV10", "program": "our DFT code", "energy_above_hull_meV_per_atom": 353, "magnetic_order": "none"}, "notes_on_the_results": {"notes": ["What a shell has below the lowest energy that is counted, as in the 2s bands of N, O and F, is left out, so its count can be short. That limit may run through a band here, so the marks and centres of N 2p may depend on it.", "The remaining notes are on the crystal's structure and ground state.", "The crystal's relaxation moved far from the starting structure.", "Its volume ends 7% smaller than in the measured structure from which it began. The calculation leaves out thermal and zero-point expansion."]}, "run_times": {"this_property": ["Our DFT code, r²SCAN+rVV10 single point with density of states (68 atoms, 45 k-points, 264-point k-mesh for the density of states): 7.6 min on 16 vCPUs (Intel Xeon)."]}}